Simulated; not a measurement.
{"material": "amorphous Ge₃₅Te₆₅", "family": "selector and phase-change alloys", "design": {"base": "Te", "second": "Ge", "second_percent": 35, "third": null, "third_percent": 0, "fourth": null, "fourth_percent": 0}, "nominal_atomic_percent": {"Ge": 35.0, "Te": 65.0}, "method": "One cell of this glass, which learned potentials quenched from the melt and DFT then relaxed. One cell's values scatter about the glass's. The melts were cooled under a load, which was chosen to bring six trial glasses near their measured densities. So fast a quench leaves more disorder than a real glass has, and the composition may really crystallise or unmix. VASP then calculated the cells in r²SCAN+rVV10 at one k-point, without spin. A learned potential proposes how the ions follow a strain or a field, and directions in which it slides are pinned. That can leave one cell's modulus a fifth too high. The moduli are Voigt's averages, an upper bound. Neighbours are counted within 0.4 Å of the sum of their covalent radii but not across four-membered rings, and their means are over the atoms. The mean bond length averages each kind of bond's median. The formation energy is from the elements' crystals and molecules, with no correction. The electrons' responses are plain r²SCAN's. The spectrum is of independent electrons on a finer mesh, with the empty bands raised by HSE06's shift. Tauc's line is fitted where α is 100,000 to 400,000 per cm. The index is at 1550 nm, from that spectrum alone. The index leaves out the defects' absorption, below the Tauc gap or under 0.25 eV in r²SCAN. A nearly gapless cell's index can be a fifth from the others'.", "check_against_measurements": {"summary": "Against measurements on chalcogenide films and glasses, this method's mean error, and its root-mean-square error in a change, were: density 3% low and 4% (32 cases, and 1 with no value); Young's modulus 14% low and 20% (32 cases); index 7% high and 11% (18 cases); dielectric constant κ 4% high and 24% (8 cases, and 2 with no value); Tauc gap 22% low and 29% (27 cases). Over amorphous materials of all sorts, they were 1% high and 2% for 50 bond lengths, and 1% high and 13% for 53 coordination numbers. Between like materials the Tauc gap did no better than predicting no change. There were too few cases to judge dielectric constant κ. No formation energy or thermal conductivity was compared.", "properties": {"density": {"bar": "met", "least_change_taken_as_resolved": "10%"}, "Young's modulus": {"bar": "missed, with an error in a change of 20%, against a bar of 13% and 44% for predicting no change", "least_change_taken_as_resolved": "22%"}, "refractive index": {"bar": "missed, with an error in a change of 11%, against a bar of 3.5% and 22% for predicting no change", "least_change_taken_as_resolved": "13%"}, "mean bond length": {"bar": "missed, with an error in a change of 2.7% among films, against a bar of 2% and 22% for predicting no change", "least_change_taken_as_resolved": "4%"}, "mean coordination number": {"bar": "missed, with an error in a change of 13% (15% among films), against a bar of 10% and 69% for predicting no change", "least_change_taken_as_resolved": "17%"}}, "failed": {"Tauc gap, between like materials": "an error in a change of 29%, against a bar of 9% and 24% for predicting no change"}}, "atoms_in_the_cell": {"Ge": 35, "Te": 65}, "density_g_per_cm3": 5.744, "youngs_modulus_gpa": 28.678, "mean_coordination": 2.82, "mean_bond_length_angstrom": 2.767, "formation_energy_ev_per_atom": 0.054, "refractive_index": 5.26, "bulk_modulus_gpa": 22.459, "shear_modulus_gpa": 11.14, "hse06_gap_between_levels_at_gamma_ev": 0.373, "failures": ["It gave no response to a field. Its gap in r²SCAN is under 0.25 eV, which is too narrow for a finite field."], "structure_from_the_learned_potential": {"cubic_cell_side_angstrom": 14.446, "positions_angstrom": {"Ge": [[8.463, 1.035, 6.451], [3.911, 9.005, 5.213], [2.319, 4.794, 0.731], [2.209, 0.886, 14.336], [11.055, 8.298, 1.23], [5.861, 7.559, 11.468], [3.538, 8.973, 9.069], [7.554, 11.381, 4.792], [0.709, 2.274, 7.308], [13.404, 3.523, 0.83], [14.372, 8.931, 7.153], [6.903, 0.836, 2.811], [10.284, 2.189, 14.215], [7.551, 7.758, 6.503], [4.062, 12.741, 3.698], [7.576, 4.469, 4.628], [0.698, 4.069, 4.377], [7.276, 8.025, 2.861], [5.41, 1.824, 9.257], [4.432, 1.868, 5.486], [9.157, 8.884, 12.204], [1.359, 1.027, 10.513], [6.235, 1.322, 13.1], [4.942, 4.485, 11.648], [13.148, 14.385, 13.777], [6.631, 12.058, 0.704], [8.445, 5.639, 10.023], [1.772, 8.188, 11.046], [12.27, 6.742, 10.263], [11.303, 3.998, 5.975], [7.221, 9.298, 8.425], [9.875, 13.105, 12.778], [3.888, 8.834, 0.972], [1.517, 11.968, 11.522], [12.528, 10.751, 12.38]], "Te": [[0.236, 6.287, 14.333], [3.141, 6.356, 2.708], [3.185, 13.94, 12.152], [9.289, 2.423, 4.212], [9.104, 8.993, 4.81], [1.146, 9.892, 13.08], [8.541, 5.612, 2.305], [5.421, 10.159, 3.013], [7.266, 13.322, 12.743], [1.982, 10.421, 3.946], [0.115, 2.318, 13.109], [4.774, 13.973, 1.339], [9.681, 8.046, 9.596], [2.497, 3.972, 6.279], [0.197, 6.488, 3.69], [11.798, 11.337, 4.176], [13.424, 2.226, 5.25], [9.0, 5.627, 6.893], [0.376, 5.858, 11.537], [13.634, 9.539, 9.623], [7.272, 2.531, 10.924], [1.761, 0.009, 7.988], [4.861, 10.717, 13.612], [12.237, 7.83, 6.213], [8.771, 11.409, 7.297], [13.013, 9.748, 2.151], [13.064, 5.588, 7.788], [13.743, 13.261, 11.238], [5.562, 6.675, 1.067], [10.205, 11.352, 10.925], [10.873, 13.919, 5.771], [7.784, 2.548, 0.387], [8.046, 13.601, 8.986], [0.114, 11.291, 6.049], [0.834, 12.97, 0.589], [8.733, 9.408, 0.985], [5.339, 3.048, 3.274], [2.147, 7.598, 7.152], [11.046, 4.668, 13.755], [2.241, 0.195, 4.462], [6.3, 3.017, 7.129], [3.244, 3.129, 9.892], [1.368, 2.78, 2.19], [10.784, 0.962, 11.945], [11.858, 0.114, 8.386], [0.021, 13.506, 3.142], [2.358, 11.438, 9.143], [7.749, 6.288, 12.713], [11.407, 12.026, 0.133], [4.149, 3.202, 13.968], [5.241, 13.694, 8.919], [12.269, 11.484, 8.062], [13.916, 3.062, 9.397], [10.963, 4.336, 10.982], [11.726, 8.032, 13.106], [3.616, 7.006, 12.651], [5.529, 6.678, 5.204], [6.291, 10.114, 11.198], [11.824, 1.282, 1.652], [6.097, 13.901, 5.195], [11.249, 6.114, 2.717], [9.428, 12.659, 3.235], [5.69, 6.527, 9.129], [5.017, 10.53, 7.068], [10.277, 2.506, 8.037]]}}, "structure_relaxed_by_dft": {"cubic_cell_side_angstrom": 14.632, "positions_angstrom": {"Ge": [[8.632, 1.255, 6.74], [4.115, 9.176, 5.491], [2.342, 5.003, 0.741], [2.148, 0.786, 14.517], [11.22, 8.431, 1.152], [5.904, 7.641, 11.67], [3.533, 9.176, 9.305], [7.792, 11.756, 4.588], [0.872, 2.315, 7.374], [13.584, 3.519, 0.821], [14.452, 9.042, 7.307], [7.053, 0.909, 2.967], [10.437, 2.121, 14.4], [7.802, 7.857, 6.497], [4.12, 12.939, 3.762], [7.678, 4.647, 4.766], [0.793, 4.155, 4.406], [7.469, 8.181, 2.767], [5.562, 1.877, 9.531], [4.506, 1.933, 5.62], [9.324, 8.917, 12.325], [1.46, 1.072, 10.616], [6.305, 1.376, 13.343], [5.005, 4.541, 11.935], [13.199, 14.506, 13.887], [6.612, 12.099, 0.69], [8.663, 5.624, 10.222], [1.527, 8.277, 11.043], [12.438, 6.691, 10.369], [11.618, 4.139, 6.154], [7.244, 8.962, 8.666], [9.903, 13.23, 12.938], [3.911, 9.17, 1.272], [1.48, 12.088, 11.639], [12.659, 10.968, 12.374]], "Te": [[0.109, 6.348, 14.489], [3.005, 6.624, 2.79], [3.148, 14.087, 12.29], [9.202, 2.427, 4.3], [9.288, 9.305, 4.89], [1.078, 9.935, 13.145], [8.607, 5.623, 2.377], [5.632, 10.356, 3.252], [7.263, 13.458, 13.019], [2.268, 10.976, 4.525], [0.062, 2.235, 13.29], [4.749, 13.983, 1.386], [10.028, 8.02, 9.74], [2.656, 4.054, 6.318], [0.248, 6.623, 3.776], [11.913, 11.755, 4.009], [13.732, 2.303, 5.346], [9.23, 5.7, 6.891], [0.347, 5.831, 11.775], [13.753, 9.33, 9.837], [7.431, 2.581, 11.212], [1.911, 0.058, 8.085], [4.733, 10.85, 13.752], [12.389, 7.865, 6.289], [8.93, 11.544, 7.063], [13.197, 9.849, 2.09], [13.336, 5.564, 7.865], [13.853, 13.378, 11.315], [5.626, 7.149, 1.035], [10.253, 11.532, 10.994], [10.87, 14.228, 5.507], [7.949, 2.467, 0.476], [8.285, 13.933, 8.995], [14.31, 11.469, 6.287], [0.702, 13.092, 0.546], [8.891, 9.556, 0.91], [5.376, 3.081, 3.371], [2.141, 7.836, 7.301], [11.217, 4.603, 13.917], [2.359, 0.25, 4.402], [6.487, 3.029, 7.361], [3.354, 3.188, 10.067], [1.465, 2.915, 2.201], [10.873, 0.888, 12.094], [11.838, 14.307, 8.197], [0.127, 13.652, 3.17], [2.252, 11.559, 9.24], [7.903, 6.368, 12.822], [11.537, 12.081, 0.012], [4.136, 3.281, 14.179], [5.489, 13.942, 9.079], [11.92, 11.373, 7.99], [14.23, 3.142, 9.446], [11.036, 4.283, 11.144], [11.847, 8.149, 13.202], [3.639, 6.938, 12.722], [5.754, 6.725, 5.298], [6.311, 10.214, 11.435], [11.956, 1.266, 1.695], [6.069, 13.914, 5.288], [11.274, 6.29, 2.709], [9.505, 13.018, 2.913], [5.785, 6.716, 9.229], [5.349, 10.547, 7.466], [10.61, 2.518, 8.128]]}}, "run_times": ["melt and quench on a learned NEP in LAMMPS, and an anneal on PET-MAD-S 1.6, 6 runs (100 atoms): 810 to 1,390 s each on 4 vCPUs (AMD EPYC, Intel Xeon).", "r²SCAN+rVV10 relaxation in VASP, 6 runs (100 atoms): 586 to 3,121 s each on 16 vCPUs (AMD EPYC, Intel Xeon).", "r²SCAN response to a field in VASP, 3 runs (100 atoms): 1,587 to 6,678 s each on 16 vCPUs (AMD EPYC, Intel Xeon).", "r²SCAN+rVV10 force constants in VASP, 3 runs (100 atoms): 569 to 1,177 s each on 16 vCPUs (AMD EPYC, Intel Xeon).", "r²SCAN+rVV10 elastic constants in VASP, 6 runs (100 atoms): 760 to 1,649 s each on 16 vCPUs (AMD EPYC, Intel Xeon).", "HSE06 levels in VASP, 4 runs (100 atoms): 173 to 236 s each on 16 vCPUs (AMD EPYC, Intel Xeon).", "r²SCAN optical spectrum in VASP, 4 runs (100 atoms): 423 to 481 s each on 16 vCPUs (AMD EPYC, Intel Xeon).", "r²SCAN response to a field in VASP, with no result: 64 s on 16 vCPUs (Intel Xeon)."]}